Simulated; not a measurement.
{"formula": "TiCoRuAl", "space_group": "F-43m", "property": "phonon spectrum", "method": {"name": "harmonic phonons by finite displacements in r²SCAN", "program": "The DFT code for the forces and phonopy 4.13 for the interpolation, with our own scripts for the force constants and sums", "known_error": "In our tests of r²SCAN on insulators without moments, the highest optical frequency at Γ, without any longitudinal shift, was typically 1.3% from the measured one (91 crystals) and the entropy at 298 K 1.2% (62), with nine in ten within about 6 and 4%, but one soft polar mode was 30% too low."}, "notes": ["The force constants are from frozen waves at 6 distinct wavevectors, on a superlattice that is at least 11 Å across.", "The sums over the modes are given whether or not the crystal survives to each temperature, and leave out anharmonicity and thermal expansion.", "An instability between the calculated wavevectors could be missed, as could a weak one to a uniform strain.", "The Debye temperature is that of a Debye spectrum with the same mean frequency, and can lie far from the usual one, which rests on the sound waves.", "The dispersion's lines are in the reciprocal axes of the conventional cell, and run from Γ up to the wave that doubles the primitive cell. A point with * is interpolated, which is least sure for the lowest branches, and can make a real mode imaginary. Without the LO–TO splitting, its longitudinal modes may be too low at ζ = 0, and any interpolated point is less sure.", "The remaining notes are on the crystal's structure and ground state.", "In an intermetallic compound, boride, carbide or silicide of a transition metal, the gap in r²SCAN can be too wide as well as too narrow."], "caution": "Some of these results are doubtful; see the notes after them.", "structure": {"cell": {"a": 5.917}, "sites": [["Ti", "4a", 0, 0, 0], ["Co", "4c", 0.25, 0.25, 0.25], ["Ru", "4d", 0.75, 0.75, 0.75], ["Al", "4b", 0.5, 0.5, 0.5]], "relaxed_in": "r²SCAN", "starting_structure": "a calculated one, made by putting other elements into a structure from the Materials Project or the Crystallography Open Database and relaxing it with the learned potential PET-OMat"}, "values": {"has_imaginary_modes": false, "highest_frequency_cm-1": 428, "optical_frequencies_at_gamma_cm-1": [256, 256, 256, 273, 273, 273, 343, 343, 343], "frequencies_at_zone_boundary_cm-1": {"L": [162, 162, 201, 201, 219, 248, 273, 273, 308, 340, 340, 344], "X": [178, 178, 208, 208, 219, 240, 240, 241, 245, 353, 353, 426]}, "dispersion_cm-1": {"(ζ, 0, 0)": {"ζ = 0": [0, 0, 0, 256, 256, 256, 273, 273, 273, 343, 343, 343], "ζ = 1/4*": [59, 59, 102, 248, 248, 255, 271, 271, 298, 345, 345, 351], "ζ = 1/2": [114, 114, 175, 228, 228, 245, 264, 264, 288, 349, 349, 402], "ζ = 3/4*": [159, 159, 210, 210, 219, 232, 251, 251, 259, 352, 352, 427], "ζ = 1": [178, 178, 208, 208, 219, 240, 240, 241, 245, 353, 353, 426]}, "(ζ, ζ, 0)": {"ζ = 0": [0, 0, 0, 256, 256, 256, 273, 273, 273, 343, 343, 343], "ζ = 1/4*": [81, 85, 134, 240, 245, 249, 269, 283, 304, 343, 346, 351], "ζ = 1/2": [138, 150, 212, 214, 228, 228, 260, 269, 304, 339, 355, 362], "ζ = 3/4*": [175, 190, 198, 209, 220, 225, 247, 249, 276, 344, 357, 399], "ζ = 1": [178, 178, 208, 208, 219, 240, 240, 241, 245, 353, 353, 426]}, "(ζ, ζ, ζ)": {"ζ = 0": [0, 0, 0, 256, 256, 256, 273, 273, 273, 343, 343, 343], "ζ = 1/8*": [55, 55, 85, 251, 252, 252, 277, 277, 287, 344, 344, 345], "ζ = 1/4*": [100, 100, 156, 239, 239, 240, 279, 279, 308, 343, 343, 349], "ζ = 3/8*": [138, 138, 206, 218, 218, 238, 276, 276, 312, 341, 341, 347], "ζ = 1/2": [162, 162, 201, 201, 219, 248, 273, 273, 308, 340, 340, 344]}}, "density_of_states": {"bin_width_cm-1": 25, "percent_of_modes": [0, 0, 0, 1, 2, 4, 7, 6, 18, 13, 15, 6, 2, 11, 9, 3, 2, 0]}, "mean_frequency_cm-1": 254, "mean_frequency_by_element_cm-1": {"Ti": 268, "Co": 220, "Ru": 204, "Al": 326}, "debye_temperature_of_the_mean_frequency_K": 488, "widest_gap_cm-1": 26, "branch_groups": [{"branches": 9, "range_cm-1": [0, 312], "kinetic_energy_percent": {"Co": 32, "Ru": 31, "Ti": 28}}, {"branches": 3, "range_cm-1": [338, 428], "kinetic_energy_percent": {"Al": 75, "Ti": 15}}], "zero_point_energy_meV_per_atom": 47.3, "vibrational_free_energy_meV_per_atom": {"50 K": 47, "100 K": 46, "200 K": 36, "298 K": 17, "600 K": -82, "1000 K": -271}, "vibrational_entropy_J_per_K_mol_atoms": {"50 K": 0.6, "100 K": 4.3, "200 K": 14.5, "298 K": 22.7, "600 K": 38.9, "1000 K": 51.4}, "isochoric_heat_capacity_J_per_K_mol_atoms": {"50 K": 2.1, "100 K": 9.8, "200 K": 18.8, "298 K": 21.9, "600 K": 24.1, "1000 K": 24.6}, "isochoric_specific_heat_at_298_K_J_per_g_K": 0.372, "mean_on_site_force_constant_N_per_m": {"Ti": 214, "Co": 174, "Ru": 269, "Al": 175}, "rms_displacement_along_one_axis_at_298_K_Å": {"Ti": 0.056, "Co": 0.058, "Ru": 0.05, "Al": 0.062}, "rms_displacement_along_one_axis_at_0_K_Å": {"Ti": 0.038, "Co": 0.037, "Ru": 0.03, "Al": 0.045}}, "ground_state": {"method": "r²SCAN", "program": "dft", "energy_above_hull_meV_per_atom": 0, "magnetic_order": "none"}, "notes_on_the_results": {"notes": ["With so small a gap the electrons are smeared by 0.15 eV, as a metal's are, which can put some of them across it.", "The band gap in r²SCAN is too small for Born charges, so the LO–TO splitting is left out near Γ, and the top of each band of modes may be too low. So may the highest frequency, and any gap between the bands may be too wide or not be real.", "The zone's boundary is listed only where a wave doubles the cell. The softest mode there has 73% of its kinetic energy on Ru and 19% on Ti, and moves the atoms mostly across the wavevector. Ru moves furthest."]}, "run_times": {"this_property": ["r²SCAN single point (4 atoms, 3,456 k-points): 10 s on 4 vCPUs (AMD EPYC).", "r²SCAN single point, 18 runs: from 24 s (4 atoms, 3,456 k-points) to 1.8 min (16 atoms, 864 k-points) on 16 vCPUs (AMD EPYC), summing to 19 min.", "phonopy, phonon spectrum and thermal properties from given force constants (4 atoms): 2 s on 4 vCPUs (Intel Xeon).", "phonopy, phonon density of states from given force constants (4 atoms): 2 s on 4 vCPUs (Intel Xeon).", "phonopy, phonon dispersion from given force constants (4 atoms): 2 s on 4 vCPUs (Intel Xeon).", "Together these used 5.1 vCPU-hours."]}}